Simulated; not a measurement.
{"formula": "SrPd6As2", "space_group": "P4/mmm", "property": "electric field gradients and quadrupole couplings", "method": {"name": "r²SCAN", "program": "dft", "known_error": "In our tests on 74 crystals, 83 quadrupole couplings of various elements lay typically 10% from the measured ones, and within 25% four times in five, though small ones can be far off."}, "notes": ["The gradients are for atoms at rest. Vzz is the tensor's principal value of largest size. A coupling is the size of eQVzz/h, for the isotope's tabulated quadrupole moment Q (Stone, IAEA, INDC(NDS)-0833, 2021). A site's number counts its element's sites in the structure's order."], "caution": "Some of these results are doubtful; see the notes after them.", "values": {"sites": {"Sr": {"Vzz_1e21_V_per_m2": -3.7, "asymmetry": 0.0, "isotope": "87Sr", "quadrupole_coupling_size_MHz": 27.3, "highest_NQR_line_MHz": 4.55}, "Pd1": {"Vzz_1e21_V_per_m2": null}, "Pd2": {"Vzz_1e21_V_per_m2": null}, "Pd3": {"Vzz_1e21_V_per_m2": null}, "As": {"Vzz_1e21_V_per_m2": 13.2, "asymmetry": 0.0, "Vzz_axis": "along c", "isotope": "75As", "quadrupole_coupling_size_MHz": 99.6, "highest_NQR_line_MHz": 49.8}}}, "structure": {"cell": {"a": 4.34, "c": 8.53}, "sites": [["Sr", "1a", 0, 0, 0], ["Pd", "1b", 0, 0, 0.5], ["Pd", "1d", 0.5, 0.5, 0.5], ["Pd", "4i", 0, 0.5, 0.2981], ["As", "2h", 0.5, 0.5, 0.1651]], "relaxed_in": "r²SCAN", "starting_structure": "a calculated one from the Alexandria database"}, "ground_state": {"method": "r²SCAN", "program": "dft", "energy_above_hull_meV_per_atom": 83, "magnetic_order": "none"}, "notes_on_the_results": {"notes": ["In 10²¹ V/m², Vzz comes out as −0.44 (asymmetry 0.00) at Pd1, +6.11 (asymmetry 0.00) at Pd2 and −3.8 (asymmetry 0.93) at Pd3. That isn't given as a value, since it's what is left of large parts that cancel, on which our codes have disagreed.", "By Löwdin's projections, As's p orbital along the axis of Vzz holds 1.06 electrons, and the two across it 1.24 each on average. These counts move charge from anions to cations, so they compare only between sites with like neighbours, and to about 0.03 electron. In our tests an imbalance of under 0.2 electron followed the gradient poorly.", "At Sr, a coarser mesh of k-points may change the gradient by up to a quarter, or by 0.04 × 10²¹ V/m² where it is small.", "Where the asymmetry is near 1, Vzz's sign and axis say little."]}, "run_times": {"this_property": ["r²SCAN single point with electric field gradients (9 atoms, 2,560 k-points): 22 s on 16 vCPUs (Intel Xeon).", "r²SCAN single point with electric field gradients (9 atoms, 1,152 k-points): 39 s on 4 vCPUs (Intel Xeon).", "r²SCAN single point (9 atoms, 512 k-points): 40 s on 4 vCPUs (Intel Xeon).", "Together these used 11 vCPU-minutes."]}}